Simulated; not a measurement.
{"formula": "KCu4AsS4", "space_group": "P2_1", "property": "point defect", "of": {"defect": "interstitial H"}, "method": {"name": "r²SCAN supercell at one k-point, searched from several starting structures in PBEsol, corrected for its size, and set against HSE06's band edges", "program": "VASP 6.6.1, with our DFT code for the band edges and the permittivity, and pydefect 0.10.1 for the correction", "known_error": "Hydrogen's levels were 0.07 eV from measured ones on average in eight semiconductors; formation energies were 0.5 eV off for Schottky and Frenkel pairs, nearly all in halides, and a like calculation of neutral oxygen vacancies was 0.8 eV off."}, "notes": ["Charges from +1 to −1 were calculated, in a supercell of 80 atoms whose images lie 12.1 Å apart. There, at one mean-value k-point, away from Γ, VASP relaxed twelve defect structures with PBEsol, and then, with r²SCAN, the best at each charge that the defect held. A relaxation stops, often at its first step in the second functional, once it is predicted to gain under 4 meV more in the first or 8 meV in the second, and that gain is counted. One that runs out of steps may have up to 50 meV left. The size correction (after Kumagai and Oba) uses a static permittivity of 9.0 to 13.6 by axis.", "H₂ is taken as no richer than at 1000 K and 1 bar, and all else is at 0 K. Steam and hydrogen's other gaseous compounds are counted only as solids at 0 K, so in a crystal that hydrogen reduces easily the true formation energy is higher.", "Only its likeliest places were calculated, so a lower one may have been missed. Only the nearest neighbours are listed, so longer bonds may be left out.", "The remaining notes are on the crystal's structure and ground state.", "r²SCAN puts Cu's and Ag's filled d levels too high, so such a compound's gap is typically 0.6 to 1.1 eV too narrow, and can close."], "caution": "Some of these results are doubtful; see the notes after them.", "values": {"host_band_gap_eV": 2.25, "stable_charges": [1, -1], "transition_levels": [{"charges": "+1/-1", "above_valence_band_eV": 1.12, "below_conduction_band_eV": 1.13}], "formation_energy_with_fermi_level_at_valence_band_top_eV": {"+1": 0.49, "0": 1.71, "-1": 2.73}, "formation_energy_with_fermi_level_in_mid_gap_eV": 1.6, "growth_for_these_energies": {"favours_the_defect": "most", "chemical_potentials_from_elements_at_0_K_eV": {"H": -0.71}, "in_equilibrium_with": ["H₂ gas at 1000 K and 1 bar"]}, "capture_of_a_carrier": {"charge_before": 0, "captures": "hole", "zero_phonon_line_eV": 1.22, "relaxation_energy_eV": 0.38, "mean_phonon_energy_meV": 17, "huang_rhys_factor": 22.7, "classical_barrier_to_nonradiative_capture_eV": 0.45, "emission_peak_if_radiative_eV": 0.83, "emission_width_at_300_K_eV": 0.34}}, "structure": {"cell": {"a": 6.498, "b": 6.388, "c": 9.571, "beta": 102.97}, "sites": [["K", "2a", 0.1749, 0, 0.1363], ["Cu", "2a", 0.1347, 0.4907, 0.3889], ["Cu", "2a", 0.2065, 0.143, 0.5462], ["Cu", "2a", 0.4242, 0.1156, 0.8739], ["Cu", "2a", 0.48, 0.8543, 0.514], ["As", "2a", 0.3014, 0.6392, 0.7474], ["S", "2a", 0.0375, 0.4421, 0.6017], ["S", "2a", 0.1138, 0.9059, 0.8082], ["S", "2a", 0.3438, 0.4379, 0.9481], ["S", "2a", 0.4391, 0.622, 0.341]], "relaxed_in": "r²SCAN", "starting_structure": "a measured one from the Crystallography Open Database"}, "ground_state": {"method": "r²SCAN", "program": "our DFT code", "energy_above_hull_meV_per_atom": 21, "magnetic_order": "none"}, "notes_on_the_results": {"notes": ["Aligned by the mean electrostatic potential, HSE06's valence-band top lies 0.67 eV below r²SCAN's, and its conduction-band bottom 0.13 eV above r²SCAN's, whose gap is 1.44 eV with the supercell's settings. Unless it is said below, a deep level stays put while those edges move, so its depth changes by that edge's shift.", "The level (+1/−1) takes more than one electron at once (negative U), and there the charge 0 lies 0.10 eV higher.", "At a charge of +1, it has 1 S at 1.39 Å, and one Cu atom has moved 0.8 Å away from it. At a charge of −1, it has 1 As at 1.56 Å.", "At a charge of 0 the defect can capture a hole from the valence-band top, which frees 1.22 eV. The atoms then move, by 4.2 amu^½ Å in mass-weighted distance, and give 0.38 eV to phonons, so the emission peaks at 0.83 eV. By the forces that set off that motion, the phonons' mean energy is 17 meV, and so the Huang–Rhys factor is 23. That makes the band 0.19 eV wide at half its height in the cold, and 0.34 eV at 300 K. The two states' parabolas cross 0.45 eV up, which is the classical barrier to capture without light. Any error in HSE06's gap passes into these energies. This capture is at the level (+1/0), 1.22 eV above the valence-band top and 1.03 eV below the conduction-band bottom. That isn't among the levels above, since the state at a charge of 0 misses being stable by 0.10 eV where it comes nearest. In that state, with one unpaired electron and 37% of the atoms' spin on one As, it has 1 S at 1.37 Å, and one Cu atom has moved 0.8 Å away from it. Stiff modes rule the phonons' mean energy, so the Huang–Rhys factor is a lower bound. In our tests in GaN, this method's emission peaks were 0.15 to 0.9 eV too low.", "These further numbers aren't settled. At a charge of 0 the search for a trapped hole found one that is bound by 0.21 eV, but only 14% of it lies on its leading atom. The distortion that traps the hole costs 0.33 eV, so that its light would peak at 1.71 eV."]}, "run_times": {"this_property": ["Our DFT code, r²SCAN single point (20 atoms, 24 k-points): 24 s on 4 vCPUs (AMD EPYC).", "Our DFT code, HSE06 single point with band energies (20 atoms, 48 k-points, bands at 4 k-points): 4.7 min on 32 vCPUs (AMD EPYC).", "Our DFT code, r²SCAN single point with band energies (20 atoms, 48 k-points, bands at 4 k-points): 16 s on 4 vCPUs (AMD EPYC).", "Our DFT code, r²SCAN DFPT Γ-point phonons, permittivity and Born charges with their ground state (20 atoms, 60 k-points, further k-points of its own for the field's response): 3.3 min on 16 vCPUs (AMD EPYC).", "pydefect, finite-size charge corrections, 18 runs: 1 to 3 s each on 4 vCPUs, summing to 42 s.", "Its runs, timed or not, include those on the perfect crystal, and any on an element, but not those behind its hull of competing phases."]}}